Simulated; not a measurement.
{"formula": "LiNbO3", "space_group": "R3c", "property": "a dopant's or impurity's charge states, levels and formation energy", "of": {"defect": "Mn on Nb's site"}, "series": ["Guests on Nb's site in LiNbO3 (R3c)", "Mn on Nb's site in different crystals"], "results": {"r²SCAN": {"method": {"name": "r²SCAN supercell at one k-point, searched from several starting structures in PBEsol, corrected for its size, and set against HSE06's band edges, with the energies of the states that are stable or nearly so from a larger supercell of 190 atoms", "program": "VASP 6.6.1 for the supercells and the alignment of the band edges, and our DFT code for the host's permittivities, gap in HSE06 and competing phases, with our own scripts for the search, the relaxations and the size correction", "known_error": "As it's run here, against 45 measured levels of 3d metals on a site (19 in Si or Ge), this method was 0.21 eV off on average, or 17% of the gap (101% at worst), and mostly too high, where guessing mid-gap is 24% off. Any that it didn't find in the gap (8) count as at its edge. That missed our pass mark, since it often mistook the change from one guest to another. As it's run here, 30 levels of 3d metals were 0.19 eV from measured ones on average, or 22% of their mean depth, and mostly too high. Any that it didn't find in the gap (1) count as at its edge. The tests of the method as it's run here weren't blind: the calculation, and our rules for which values count, were refined after results on those cases had been seen, though nothing was fitted to them. With earlier builds and no larger supercell, a blind test passed our mark on 28 levels of Ti to Cu, nearly all in tetrahedral semiconductors, whose depths were 0.18 eV from measured ones on average (21% of the mean depth), though both in gaps of over 3.5 eV were 0.8 eV too high. Formation energies were checked only for 8 interstitial 3d metals in Si, and were 0.43 eV (16%) from measured ones on average, and mostly too low.", "formation_energies": "They are VASP's, all raised by 0.56 eV, which is our DFT code's difference from it on single points at a charge of −1, each with its own elements. That is because VASP's PAW files here are lighter. The codes' difference can change with the guest's valence and bonds, so at another charge most of that shift may not apply."}, "values": {"host_band_gap_in_HSE06_eV": 5.03, "stable_charges": [2, 1, 0, -1, -2, -3], "transition_levels": [{"charges": "+2/+1", "above_valence_band_eV": 1.14, "below_conduction_band_eV": 3.89}, {"charges": "+1/0", "above_valence_band_eV": 1.36, "below_conduction_band_eV": 3.67}, {"charges": "0/-1", "above_valence_band_eV": 1.51, "below_conduction_band_eV": 3.52}, {"charges": "-1/-2", "above_valence_band_eV": 3.34, "below_conduction_band_eV": 1.69}, {"charges": "-2/-3", "above_valence_band_eV": 3.61, "below_conduction_band_eV": 1.42}], "formation_energy_with_fermi_level_at_valence_band_top_eV": {"+2": -0.14, "+1": 1.0, "0": 2.36, "-1": 3.87, "-2": 7.2, "-3": 10.82}, "formation_energy_with_fermi_level_in_mid_gap_eV": 1.35, "growth_for_these_energies": {"favours_the_defect": "most", "chemical_potentials_from_elements_at_0_K_eV": {"Mn": -4.14, "Nb": -7.55}, "in_equilibrium_with": ["O₂ gas at 1000 K and 1 bar", "solid Li₄Mn₅O₁₂ from the Materials Project", "solid Li₂MnO₃ from the Materials Project"]}, "unpaired_electrons": {"+2": 0, "+1": 1, "0": 2, "-1": 3, "-2": 4, "-3": 5}, "capture_of_a_carrier": {"charge_before": -2, "captures": "hole", "zero_phonon_line_eV": 3.34, "relaxation_energy_eV": 0.99, "mean_phonon_energy_meV": 76, "huang_rhys_factor": 13.0, "classical_barrier_to_nonradiative_capture_eV": 1.4, "emission_peak_if_radiative_eV": 2.35, "emission_width_at_300_K_eV": 0.68}}, "bader_charges": {"method": "Bader's partition of r²SCAN's density in our DFT code, on VASP's structures and spins, in units of e. They are usually much smaller than formal charges.", "by_the_cell's_charge": {"+2": {"guest": 2.15, "atom_that_it_replaces": 2.87, "nearest_neighbours": [{"element": "O", "count": 3, "mean_charge": -0.77, "in_the_perfect_crystal": -1.26}]}, "+1": {"guest": 2.11, "atom_that_it_replaces": 2.87, "nearest_neighbours": [{"element": "O", "count": 4, "mean_charge": -0.97, "in_the_perfect_crystal": -1.26}]}, "0": {"guest": 2.07, "atom_that_it_replaces": 2.87, "nearest_neighbours": [{"element": "O", "count": 6, "mean_charge": -1.13, "in_the_perfect_crystal": -1.26}]}, "−1": {"guest": 2.03, "atom_that_it_replaces": 2.87, "nearest_neighbours": [{"element": "O", "count": 6, "mean_charge": -1.21, "in_the_perfect_crystal": -1.26}]}, "−2": {"atom_that_it_replaces": 2.87, "nearest_neighbours": [{"element": "O", "count": 6, "mean_charge": -1.25, "in_the_perfect_crystal": -1.26}]}, "−3": {"guest": 1.63, "atom_that_it_replaces": 2.87, "nearest_neighbours": [{"element": "O", "count": 6, "mean_charge": -1.27, "in_the_perfect_crystal": -1.26}]}}}, "second_code": {"method": "Our DFT code repeated the stable states in r²SCAN as single points on VASP's structures and spins, with its own PAW files and its own energies of the elements. It then searched each for a lower electronic state, with the spin free and the atoms held. The structures, the band edges, any change in a larger supercell and any hydrogen-like estimate are taken from the first calculation, so those aren't checked.", "levels_above_valence_band": {"(+2/+1)": {"VASP_eV": 1.14, "dft_eV": 1.13, "difference_as_percent_of_the_gap": -0.1}, "(+1/0)": {"VASP_eV": 1.36, "dft_eV": 1.38, "difference_as_percent_of_the_gap": 0.4}, "(0/−1)": {"VASP_eV": 1.51, "dft_eV": 1.53, "difference_as_percent_of_the_gap": 0.3}, "(−1/−2)": {"VASP_eV": 3.34, "dft_eV": 3.33, "difference_as_percent_of_the_gap": -0.1}, "(−2/−3)": {"VASP_eV": 3.61, "dft_eV": 3.65, "difference_as_percent_of_the_gap": 0.7}}, "formation_energy_from_the_elements_in_mid_gap": {"dft_eV": 4.76, "difference_as_percent": 13.4}, "search_by_charge": {"+2": "It found no state more than 0.05 eV lower.", "+1": "It found no state more than 0.05 eV lower.", "0": "It found no state more than 0.05 eV lower.", "−1": "It found no state more than 0.05 eV lower.", "−2": "It found no state more than 0.05 eV lower.", "−3": "It found no state more than 0.05 eV lower."}}, "g0w0": {"method": "Our DFT code ran G₀W₀ from r²SCAN, without spin–orbit coupling, on the host's own cell, with a k-mesh of 3×3×3, and on the defect's closed shells, with the supercell's 80 sites and one k-point. A closed shell's quasiparticle gives the level with the atoms held, and our own code corrects that for the cell's size, taking its charge as a point. VASP's energy of the relaxation that follows is added where an electron leaves, and subtracted where one arrives. A level that takes several electrons at once is the mean of its steps. These levels weren't converged in the cell's size or checked against measurements, and a d or f level can depend strongly on the functional from which G₀W₀ starts.", "host's_gap_eV": 5.3, "levels": {"(+2/+1)": {"r²SCAN's_level_as_percent_of_HSE06's_gap": 23, "doubt": "Our DFT code warned of this quasiparticle, or it mixes several of r²SCAN's orbitals.", "G₀W₀'s_level_above_its_valence_band_eV": 1.07, "as_percent_of_its_gap": 20, "steps": [{"from_charge": 2, "to_charge": 1, "G₀W₀'s_level_with_the_atoms_held_eV": 1.7, "r²SCAN's_relaxation_energy_eV": 0.63, "change_in_a_larger_supercell_eV": -0.01}]}}}}, "HSE06": {"method": {"name": "HSE06 supercell at one k-point, with the atoms relaxed from where r²SCAN left them after a search in PBEsol, and also from where the other hybrid did, and corrected for its size, with r²SCAN's changes of energy in a larger supercell of 190 atoms", "program": "Our DFT code, after the semilocal runs in VASP 6.6.1, with our own scripts for the search, the relaxations and the size correction", "known_error": "As it's run here, against 45 measured levels of 3d metals on a site (19 in Si or Ge), this method was 0.18 eV off on average, or 16% of the gap (101% at worst), where guessing mid-gap is 24% off. Any that it didn't find in the gap (7) count as at its edge. That missed our pass mark, since it often mistook the change from one guest to another. As it's run here, 30 levels of 3d metals were 0.18 eV from measured ones on average, or 21% of their mean depth. Any that it didn't find in the gap (5) count as at its edge. The tests of the method as it's run here weren't blind: the calculation, and our rules for which values count, were refined after results on those cases had been seen, though nothing was fitted to them."}, "values": {"host_band_gap_eV": 5.13, "stable_charges": [2, 1, 0, -1, -2, -3], "further_charges_may_be_stable": true, "transition_levels": [{"charges": "+2/+1", "above_valence_band_eV": 1.17, "below_conduction_band_eV": 3.96}, {"charges": "+1/0", "above_valence_band_eV": 1.24, "below_conduction_band_eV": 3.89}, {"charges": "0/-1", "above_valence_band_eV": 1.38, "below_conduction_band_eV": 3.75}, {"charges": "-1/-2", "above_valence_band_eV": 2.79, "below_conduction_band_eV": 2.34}, {"charges": "-2/-3", "above_valence_band_eV": 3.35, "below_conduction_band_eV": 1.78}], "capture_of_a_carrier": {"charge_before": -2, "captures": "hole", "zero_phonon_line_eV": 2.79, "relaxation_energy_eV": 1.23, "mean_phonon_energy_meV": 75, "huang_rhys_factor": 16.4, "classical_barrier_to_nonradiative_capture_eV": 0.49, "emission_peak_if_radiative_eV": 1.56, "emission_width_at_300_K_eV": 0.76}}}, "DD-RSH-CAM": {"method": {"name": "DD-RSH-CAM supercell at one k-point, with the atoms relaxed from where r²SCAN left them after a search in PBEsol, and also from where the other hybrid did, and corrected for its size, with r²SCAN's changes of energy in a larger supercell of 190 atoms", "program": "Our DFT code, after the semilocal runs in VASP 6.6.1, with our own scripts for the search, the relaxations and the size correction", "known_error": "As it's run here, against 42 measured levels of 3d metals on a site (19 in Si or Ge), this method was 0.23 eV off on average, or 19% of the gap (89% at worst), where guessing mid-gap is 24% off. Any that it didn't find in the gap (7) count as at its edge. That missed our pass mark, since it often mistook the change from one guest to another. It gave no value for 3 more. As it's run here, 27 levels of 3d metals were 0.44 eV from measured ones on average, or 51% of their mean depth. We count that as a miss. Any that it didn't find in the gap (7) count as at its edge. It gave no value for 3 more, which may be the harder ones. The tests of the method as it's run here weren't blind: the calculation, and our rules for which values count, were refined after results on those cases had been seen, though nothing was fitted to them."}, "values": {"host_band_gap_eV": 6.19, "stable_charges": [2, 1, 0, -1, -2, -3], "further_charges_may_be_stable": true, "transition_levels": [{"charges": "+2/+1", "above_valence_band_eV": 2.14, "below_conduction_band_eV": 4.05}, {"charges": "+1/0", "above_valence_band_eV": 2.22, "below_conduction_band_eV": 3.98}, {"charges": "0/-1", "above_valence_band_eV": 2.35, "below_conduction_band_eV": 3.84}, {"charges": "-1/-2", "above_valence_band_eV": 2.62, "below_conduction_band_eV": 3.57}, {"charges": "-2/-3", "above_valence_band_eV": 3.6, "below_conduction_band_eV": 2.6}], "capture_of_a_carrier": {"charge_before": -1, "captures": "electron", "zero_phonon_line_eV": 3.57, "relaxation_energy_eV": 1.71, "mean_phonon_energy_meV": 87, "huang_rhys_factor": 19.7, "classical_barrier_to_nonradiative_capture_eV": 0.51, "emission_width_at_300_K_eV": 0.94}}}}, "formation_energy_from_the_elements_in_mid_gap": {"about": "The guest comes from its element at 0 K, and any atom that it replaces returns to its own, so no compound limits their chemical potentials. The Fermi level is in the middle of HSE06's gap, and each method has its own lowest charge there. The elements have r²SCAN's structures and magnetic orders in each method, but for weak moments and moves worth under 0.05 eV, and any change that r²SCAN found in a larger supercell is added in each. Unless it's noted otherwise, the r²SCAN and rev-vdW-DF2 values are VASP's, shifted by our DFT code's difference from it on single points in r²SCAN. The HSE06 value comes from the same code and supercells as its levels, with no dispersion forces. The rev-vdW-DF2 value comes from single points in VASP on r²SCAN's structures and spins, at each charge within 0.5 eV of the lowest in r²SCAN. HSE06's and rev-vdW-DF2's formation energies haven't been checked against measurements. HSE06's value rests on elemental Mn and Nb, and a hybrid is poorly suited to a magnetic metal. The shift of VASP's values is 0.56 eV upwards.", "r²SCAN": {"program": "VASP, shifted towards our DFT code", "charge": -1, "energy_eV": 4.76}, "HSE06": {"program": "our DFT code", "charge": -1, "energy_eV": 5.13, "by_charge_with_fermi_level_at_valence_band_top_eV": {"+2": 3.91, "+1": 5.08, "0": 6.32, "−1": 7.7, "−2": 10.49, "−3": 13.84}}, "rev-vdW-DF2": {"program": "VASP, shifted towards our DFT code", "charge": -1, "energy_eV": 4.77}, "agreement": {"on_the_sign": "they agree", "spread_eV": 0.37, "spread_as_percent_of_the_mean_size": 8}}, "explaining_quantities": {"about": "These are for the first supercell, and the charges that came out stable, except those whose energy is only an estimate. Each functional relaxes from the last one's structure, and stops once it's predicted to gain under 8 meV more (16 in r²SCAN, after its first step), so distances may be a few hundredths of an Å off its own minimum, or still the last one's. One k-point can split bonds that should be equal, by as much as 6% for a soft centre in a narrow gap, and so a splitting of that size doesn't show a real distortion. A guest's move off its site may be false too. Orbitals are Kohn–Sham ones at the supercell's one k-point, which misses the band edges, and count from that functional's own valence-band top with no correction for the cell's charge, so they aren't transition levels. The nearest atoms needn't all be bonded.", "host_band_edges_on_r²SCAN's_structure_with_the_mean_potentials_aligned": {"r²SCAN": {"valence_band_top_eV": 0.0, "conduction_band_bottom_eV": 3.94}, "HSE06": {"valence_band_top_eV": -0.71, "conduction_band_bottom_eV": 4.32}}, "host_static_permittivity_in_r²SCAN_principal_values": [24.3, 39.6, 39.6], "r²SCAN": {"moments_and_shares": "within VASP's atomic spheres", "nearest_atoms_of_the_replaced_atom_Å": {"O": [1.9, 1.9, 1.9, 2.13, 2.13, 2.14]}, "by_charge": {"+2": {"nearest_atoms_Å": {"O": [1.64, 1.64, 1.64, 2.03, 2.03, 2.05]}, "guest_off_its_site_Å": 0.03, "largest_move_of_a_host_atom_Å": 0.26, "the_cell's_moment_μB": 0, "highest_filled_orbital": {"eV": -0.04, "percent_on_the_guest": 0}, "lowest_empty_orbital": {"eV": 0.82, "percent_on_the_guest": 57}}, "+1": {"nearest_atoms_Å": {"O": [1.68, 1.68, 1.71, 2.03, 2.05, 2.06]}, "guest_off_its_site_Å": 0.04, "largest_move_of_a_host_atom_Å": 0.2, "the_cell's_moment_μB": 1, "moment_on_the_guest_μB": 1.37, "highest_filled_orbital": {"eV": 0.45, "percent_on_the_guest": 42}, "lowest_empty_orbital": {"eV": 0.84, "percent_on_the_guest": 46}}, "0": {"no_atom_moved_in_this_functional": true, "nearest_atoms_Å": {"O": [1.75, 1.75, 1.77, 2.04, 2.04, 2.05]}, "guest_off_its_site_Å": 0.03, "largest_move_of_a_host_atom_Å": 0.15, "the_cell's_moment_μB": 2, "moment_on_the_guest_μB": 2.11, "highest_filled_orbital": {"eV": 0.57, "percent_on_the_guest": 37}, "lowest_empty_orbital": {"eV": 0.93, "percent_on_the_guest": 46}}, "-1": {"no_atom_moved_in_this_functional": true, "nearest_atoms_Å": {"O": [1.85, 1.85, 1.85, 2.0, 2.0, 2.0]}, "guest_off_its_site_Å": 0.06, "largest_move_of_a_host_atom_Å": 0.13, "the_cell's_moment_μB": 3, "moment_on_the_guest_μB": 2.76, "highest_filled_orbital": {"eV": 0.57, "percent_on_the_guest": 36}, "lowest_empty_orbital": {"eV": 3.1, "percent_on_the_guest": 48}}, "-2": {"nearest_atoms_Å": {"O": [1.95, 1.99, 2.03, 2.05, 2.16]}, "guest_off_its_site_Å": 0.07, "largest_move_of_a_host_atom_Å": 0.13, "the_cell's_moment_μB": 4, "moment_on_the_guest_μB": 3.62, "highest_filled_orbital": {"eV": 2.15, "percent_on_the_guest": 56}, "lowest_empty_orbital": {"eV": 3.02, "percent_on_the_guest": 52}}, "-3": {"nearest_atoms_Å": {"O": [2.02, 2.03, 2.04, 2.15, 2.16, 2.16]}, "guest_off_its_site_Å": 0.05, "largest_move_of_a_host_atom_Å": 0.14, "the_cell's_moment_μB": 5, "moment_on_the_guest_μB": 4.32, "highest_filled_orbital": {"eV": 2.6, "percent_on_the_guest": 62}, "lowest_empty_orbital": {"eV": 3.79, "percent_on_the_guest": 0}}}}, "HSE06": {"moments_and_shares": "Hirshfeld's and Voronoi's, in our DFT code", "nearest_atoms_of_the_replaced_atom_Å": {"O": [2.13, 2.13, 2.14]}, "by_charge": {"+2": {"nearest_atoms_Å": {"O": [1.88, 1.89, 1.89]}, "guest_off_its_site_Å": 0.3, "largest_move_of_a_host_atom_Å": 0.2, "the_cell's_moment_μB": 0, "moment_on_the_guest_μB": 2.69, "highest_filled_orbital": {"eV": -0.04, "percent_on_the_guest": 0}, "lowest_empty_orbital": {"eV": 2.28, "percent_on_the_guest": 9}}, "+1": {"nearest_atoms_Å": {"O": [1.88, 1.9, 1.91, 2.01]}, "guest_off_its_site_Å": 0.24, "largest_move_of_a_host_atom_Å": 0.23, "the_cell's_moment_μB": 1, "moment_on_the_guest_μB": 2.71, "highest_filled_orbital": {"eV": 0.17, "percent_on_the_guest": 8}, "lowest_empty_orbital": {"eV": 2.51, "percent_on_the_guest": 6}}, "0": {"nearest_atoms_Å": {"O": [1.83, 1.91, 2.0, 2.05]}, "guest_off_its_site_Å": 0.17, "largest_move_of_a_host_atom_Å": 0.26, "the_cell's_moment_μB": 2, "moment_on_the_guest_μB": 2.74, "highest_filled_orbital": {"eV": 0.19, "percent_on_the_guest": 1}, "lowest_empty_orbital": {"eV": 2.65, "percent_on_the_guest": 5}}, "-1": {"nearest_atoms_Å": {"O": [1.84, 1.84, 1.84, 2.03, 2.03, 2.03]}, "guest_off_its_site_Å": 0.05, "largest_move_of_a_host_atom_Å": 0.1, "the_cell's_moment_μB": 3, "moment_on_the_guest_μB": 2.81, "highest_filled_orbital": {"eV": 0.25, "percent_on_the_guest": 12}, "lowest_empty_orbital": {"eV": 4.17, "percent_on_the_guest": 46}}, "-2": {"nearest_atoms_Å": {"O": [1.95, 2.01, 2.07, 2.07, 2.2]}, "guest_off_its_site_Å": 0.08, "largest_move_of_a_host_atom_Å": 0.17, "the_cell's_moment_μB": 4, "moment_on_the_guest_μB": 3.64, "highest_filled_orbital": {"eV": 1.45, "percent_on_the_guest": 40}, "lowest_empty_orbital": {"eV": 4.33, "percent_on_the_guest": 50}}, "-3": {"nearest_atoms_Å": {"O": [2.07, 2.07, 2.07, 2.21, 2.21, 2.21]}, "guest_off_its_site_Å": 0.05, "largest_move_of_a_host_atom_Å": 0.19, "the_cell's_moment_μB": 5, "moment_on_the_guest_μB": 4.47, "highest_filled_orbital": {"eV": 2.15, "percent_on_the_guest": 56}, "lowest_empty_orbital": {"eV": 5.1, "percent_on_the_guest": 0}}, "-4": {"is_settled": false, "nearest_atoms_Å": {"O": [2.06, 2.07, 2.07, 2.19, 2.21, 2.23]}, "guest_off_its_site_Å": 0.05, "largest_move_of_a_host_atom_Å": 0.19, "the_cell's_moment_μB": 4, "moment_on_the_guest_μB": 4.47, "highest_filled_orbital": {"eV": 4.14, "percent_on_the_guest": 0}, "lowest_empty_orbital": {"eV": 4.88, "percent_on_the_guest": 0}}}}, "DD-RSH-CAM": {"moments_and_shares": "Hirshfeld's and Voronoi's, in our DFT code", "nearest_atoms_of_the_replaced_atom_Å": {"O": [1.85, 2.13, 2.13, 2.13]}, "by_charge": {"+2": {"nearest_atoms_Å": {"O": [1.91, 1.92, 1.92]}, "guest_off_its_site_Å": 0.34, "largest_move_of_a_host_atom_Å": 0.19, "the_cell's_moment_μB": 0, "moment_on_the_guest_μB": 3.01, "highest_filled_orbital": {"eV": -0.02, "percent_on_the_guest": 0}, "lowest_empty_orbital": {"eV": 3.93, "percent_on_the_guest": 4}}, "+1": {"nearest_atoms_Å": {"O": [1.88, 1.91, 1.92, 1.98]}, "guest_off_its_site_Å": 0.28, "largest_move_of_a_host_atom_Å": 0.23, "the_cell's_moment_μB": 1, "moment_on_the_guest_μB": 3.02, "highest_filled_orbital": {"eV": 0.11, "percent_on_the_guest": 3}, "lowest_empty_orbital": {"eV": 4.3, "percent_on_the_guest": 5}}, "0": {"nearest_atoms_Å": {"O": [1.84, 1.89, 1.92, 1.98, 2.02]}, "guest_off_its_site_Å": 0.2, "largest_move_of_a_host_atom_Å": 0.23, "the_cell's_moment_μB": 2, "moment_on_the_guest_μB": 3.05, "highest_filled_orbital": {"eV": 0.16, "percent_on_the_guest": 0}, "lowest_empty_orbital": {"eV": 4.53, "percent_on_the_guest": 4}}, "-1": {"nearest_atoms_Å": {"O": [1.83, 1.83, 1.84, 2.02, 2.02, 2.02]}, "guest_off_its_site_Å": 0.06, "largest_move_of_a_host_atom_Å": 0.11, "the_cell's_moment_μB": 3, "moment_on_the_guest_μB": 3.07, "highest_filled_orbital": {"eV": 0.19, "percent_on_the_guest": 0}, "lowest_empty_orbital": {"eV": 5.12, "percent_on_the_guest": 44}}, "-2": {"nearest_atoms_Å": {"O": [1.95, 2.0, 2.06, 2.08, 2.19]}, "guest_off_its_site_Å": 0.09, "largest_move_of_a_host_atom_Å": 0.17, "the_cell's_moment_μB": 4, "moment_on_the_guest_μB": 3.74, "highest_filled_orbital": {"eV": 0.75, "percent_on_the_guest": 21}, "lowest_empty_orbital": {"eV": 5.69, "percent_on_the_guest": 45}}, "-3": {"nearest_atoms_Å": {"O": [2.08, 2.09, 2.09, 2.22, 2.22, 2.22]}, "guest_off_its_site_Å": 0.05, "largest_move_of_a_host_atom_Å": 0.21, "the_cell's_moment_μB": 5, "moment_on_the_guest_μB": 4.58, "highest_filled_orbital": {"eV": 1.39, "percent_on_the_guest": 40}, "lowest_empty_orbital": {"eV": 6.18, "percent_on_the_guest": 0}}, "-4": {"is_settled": false, "nearest_atoms_Å": {"O": [2.07, 2.09, 2.09, 2.2, 2.22, 2.23]}, "guest_off_its_site_Å": 0.05, "largest_move_of_a_host_atom_Å": 0.21, "the_cell's_moment_μB": 4, "moment_on_the_guest_μB": 4.58, "highest_filled_orbital": {"eV": 4.61, "percent_on_the_guest": 0}, "lowest_empty_orbital": {"eV": 5.95, "percent_on_the_guest": 0}}}}}, "structure": {"host": {"relaxed_in": "r²SCAN", "relaxed_by": "our DFT code", "cell": {"a": 5.138, "c": 13.884}, "sites": [["Li", "6a", 0, 0, 0], ["Nb", "6a", 0, 0, 0.2181], ["O", "18b", 0.0448, 0.3435, 0.2812]], "starting_structure": "a measured one from the Crystallography Open Database"}, "defect_in_r²SCAN": {"supercell_vectors_Å": [[-5.138, -8.899, 0.0], [-10.275, 0.0, 0.0], [-5.138, -2.966, -9.256]], "the_16_nearest_atoms_from_the_guest_by_charge_Å": {"+2": [["O", -0.81, -1.23, 0.72], ["O", -0.64, 1.32, 0.74], ["O", 1.46, -0.11, 0.75], ["O", 0.87, 1.2, -1.38], ["O", -1.49, 0.14, -1.38], ["O", 0.63, -1.38, -1.39], ["Li", 0.01, -0.01, -3.0], ["Li", 0.04, 2.97, -0.78], ["Li", -2.6, -1.47, -0.77], ["Li", 2.57, -1.54, -0.78], ["Li", -2.65, 1.45, 1.62], ["Li", 2.59, 1.56, 1.62], ["Li", 0.06, -3.02, 1.62], ["O", 1.53, 3.09, 0.83], ["O", -3.44, -0.23, 0.83], ["O", 1.92, -2.88, 0.83]], "+1": [["O", -0.64, 1.34, 0.79], ["O", 1.47, -0.15, 0.8], ["O", -0.87, -1.25, 0.78], ["O", 0.87, 1.2, -1.38], ["O", 0.6, -1.4, -1.38], ["O", -1.53, 0.14, -1.38], ["Li", -0.01, -0.01, -2.96], ["Li", 0.01, 2.93, -0.75], ["Li", -2.58, -1.46, -0.74], ["Li", 2.54, -1.52, -0.76], ["Li", 0.02, -2.96, 1.57], ["Li", 2.56, 1.53, 1.61], ["Li", -2.62, 1.44, 1.61], ["O", 1.53, 3.08, 0.83], ["O", 1.9, -2.9, 0.83], ["O", -3.49, -0.21, 0.85]], "0": [["O", 1.52, -0.18, 0.84], ["O", -0.63, 1.41, 0.84], ["O", -0.92, -1.24, 0.85], ["O", -1.51, 0.17, -1.36], ["O", 0.6, -1.4, -1.36], ["O", 0.91, 1.23, -1.36], ["Li", 0.01, 0.0, -2.93], ["Li", -2.5, -1.46, -0.7], ["Li", 0.01, 2.89, -0.7], ["Li", 2.52, -1.48, -0.71], ["Li", 0.01, -2.93, 1.56], ["Li", 2.54, 1.48, 1.57], ["Li", -2.56, 1.45, 1.57], ["O", 1.58, 3.1, 0.86], ["O", 1.9, -2.92, 0.85], ["O", -3.48, -0.18, 0.87]], "-1": [["O", -0.6, 1.47, 0.94], ["O", 1.57, -0.22, 0.94], ["O", -0.98, -1.26, 0.94], ["O", 0.6, -1.42, -1.27], ["O", 0.92, 1.23, -1.28], ["O", -1.53, 0.18, -1.28], ["Li", 0.0, 0.0, -2.83], ["Li", -0.01, 2.88, -0.6], ["Li", -2.48, -1.45, -0.6], ["Li", 2.5, -1.44, -0.6], ["Li", 0.0, -2.9, 1.64], ["Li", -2.51, 1.45, 1.63], ["Li", 2.52, 1.45, 1.64], ["O", 1.6, 3.1, 0.96], ["O", 1.88, -2.94, 0.96], ["O", -3.49, -0.16, 0.97]], "-2": [["O", 1.59, -0.21, 0.96], ["O", -0.63, 1.57, 0.96], ["O", -1.53, 0.18, -1.25], ["O", -1.08, -1.41, 0.98], ["O", 0.65, -1.42, -1.33], ["O", 0.94, 1.35, -1.4], ["Li", 0.04, 0.01, -2.82], ["Li", 2.49, -1.4, -0.61], ["Li", 0.0, 2.87, -0.6], ["Li", -2.48, -1.46, -0.58], ["Li", 2.52, 1.45, 1.63], ["Li", -2.51, 1.47, 1.62], ["Li", -0.03, -2.92, 1.65], ["O", 1.85, -2.93, 0.97], ["O", 1.61, 3.09, 0.97], ["O", -3.5, -0.15, 0.98]], "-3": [["O", -1.08, -1.42, 0.95], ["O", 1.78, -0.22, 0.95], ["O", -0.69, 1.66, 0.96], ["O", 0.7, -1.46, -1.42], ["O", -1.62, 0.14, -1.42], ["O", 0.92, 1.36, -1.41], ["Li", -0.01, 0.0, -2.81], ["Li", 2.49, -1.4, -0.62], ["Li", -2.46, -1.45, -0.63], ["Li", -0.03, 2.87, -0.61], ["Li", -0.02, -2.91, 1.63], ["Li", -2.52, 1.49, 1.61], ["Li", 2.55, 1.46, 1.62], ["O", 1.85, -2.93, 0.95], ["O", -3.48, -0.13, 0.95], ["O", 1.62, 3.09, 0.95]]}}}, "notes": {"on all the methods": ["Charges from +2 to −4 were calculated, in a supercell of 80 atoms whose images lie 10.3 Å apart. There, at one mean-value k-point, away from Γ, VASP relaxed 87 defect structures with PBEsol, and then, with r²SCAN, the best at each charge that the defect held. A relaxation stops, often at its first step in the second functional, once it is predicted to gain under 4 meV more in the first or 8 meV in the second (16 after its first step), and that gain is counted. One that runs out of steps may have up to 50 meV left. The size correction (after Kumagai and Oba) uses a static permittivity of 24 to 40 by axis. Of the structures in PBEsol, 28 began from random distortions, at charges of +2, +1, 0, −1, −2, −3 and −4. Where PBEsol left other forms near the best there, the lowest few were relaxed in r²SCAN too. Last, at +1, 16 in PBEsol began with two of the host's O atoms joined. That stage found no clearly lower state that is counted.", "Only the nearest neighbours are listed, so longer bonds may be left out.", "Every value leaves out spin–orbit coupling, which in r²SCAN narrows the host's gap by 0.04 eV (1%).", "The host was relaxed with its symmetry kept. On a coarser k-mesh that both codes took, VASP's gap with the supercell's PAW files differs from our DFT code's in HSE06 by −0.108 eV (−2.2%), and in DD-RSH-CAM by −0.125 eV (−2.1%). The conduction-band bottom is set by our DFT code's gap, so depths below it from VASP's cells would change by as much against VASP's own.", "DD-RSH-CAM's share of exact exchange comes from the electronic permittivity in r²SCAN, and wasn't made self-consistent. Fitted to the screening in the random-phase approximation on r²SCAN's bands, its inverse range is 1.40 Å⁻¹.", "The search can still miss a lower structure. In 91 settled defects of a random sample, twelve further random starting structures at each charge that they held lowered the least energy at some Fermi level by over 0.1 eV in 11, in r²SCAN's first supercell. The median of those falls was 0.4 eV (17% of the gap), and the largest 1.9 eV. Counting unstable charges too, 27 of 424 states fell by over 0.1 eV. This record's values include no such further random structures.", "To scale any error here, 0.1 eV is 2% of this crystal's gap in HSE06. The tests and other runs of ours that the methods' notes cite mostly used earlier builds of the programs."], "on r²SCAN": ["Aligned by the mean electrostatic potential, HSE06's valence-band top lies 0.71 eV below r²SCAN's, and its conduction-band bottom 0.38 eV above r²SCAN's, whose gap is 3.94 eV with the supercell's settings. Unless it is said below, a deep level stays put while those edges move, so its depth changes by that edge's shift.", "With r²SCAN, VASP also relaxed the states that are stable or nearly so in a larger supercell, of 190 atoms whose images lie 13.7 Å apart, and corrected them likewise. That changed their energies by 0.00 eV at +2, 0.00 eV at +1, −0.02 eV at 0, +0.02 eV at −1, +0.05 eV at −2, +0.08 eV at −3 and +0.31 eV at −4. The results include those changes, while the structures and the relaxation that follows a capture are the first cell's. Any other charge takes the change of the nearest one that was repeated. Counting from the valence-band top, the first cell alone gave (+2/+1) at 1.14 eV; (+1/0) at 1.37 eV; (0/−1) at 1.47 eV; (−1/−2) at 3.31 eV; (−2/−3) at 3.58 eV; (−3/−4) at 4.83 eV.", "At a charge of +2, it has 6 O at 1.64 to 2.05 Å, where Nb had 6 O at 1.88 to 2.14 Å. At a charge of +1, with one unpaired electron and 76% of the atoms' spin on one Mn, it has 6 O at 1.68 to 2.06 Å, where Nb had 6 O at 1.88 to 2.14 Å. At a charge of 0, with two unpaired electrons and 88% of the atoms' spin on one Mn, it has 6 O at 1.75 to 2.05 Å, where Nb had 6 O at 1.88 to 2.14 Å. At a charge of −1, with three unpaired electrons and 94% of the atoms' spin on one Mn, it has 6 O at 1.85 to 2.00 Å, where Nb had 6 O at 1.88 to 2.14 Å.", "At a charge of −2 the defect can capture a hole from the valence-band top, which frees 3.34 eV. The atoms then move, by 1.7 amu^½ Å in mass-weighted distance, and give 0.99 eV to phonons, so the emission peaks at 2.35 eV. Of that relaxation, 0.25 eV is the correction for the cell's size, mostly for the ions' polarisation beyond it. The motion and its forces are only those within the cell. By the forces that set off that motion, the phonons' mean energy is 76 meV, and so the Huang–Rhys factor is 13. That makes the band 0.64 eV wide at half its height in the cold, and 0.68 eV at 300 K. The two states' parabolas cross 1.4 eV up, which is the classical barrier to capture without light. Any error in HSE06's gap passes into these energies. Stiff modes rule the phonons' mean energy, so the Huang–Rhys factor is a lower bound. This isn't the light of a transition within Mn's own d or f shells, which wasn't calculated. The hole is taken from its band's edge, though by this method it first traps itself in this crystal, by 0.74 eV, which would lower the zero-phonon line by as much. In our tests of an earlier version of this method in GaN, emission peaks were 0.15 to 0.9 eV too low, or 4 to 26% of its gap.", "Where Mn has a partly filled d or f shell, its levels are less sure, since r²SCAN misplaces such a shell.", "These numbers aren't settled, and are only for information. With the Fermi level at the valence-band top, the formation energy came out at 15.87 eV at a charge of −4.", "O₂ is taken as no richer than at 1000 K and 1 bar, and all else is at 0 K. With the Fermi level less than 0.07 eV above the valence-band top, or less than 1.43 eV below the conduction-band bottom, its energy is below zero, so it would form until it had pushed the Fermi level back.", "The charges +1 and 0 are stable by 0.11 eV at most, which is within this method's error, so they may not all be stable. Its structure at a charge of −3 isn't described here, and may differ by bonds that are broken or made. In such a compound of Nb, HSE06's gap may be too wide as well as too narrow, and the levels' depths err with it. The edges' error also passes into the formation energies of charged states, and of those with a shallow or localised carrier.", "The chemical potentials rest on energies at 0 K in r²SCAN, by our DFT code, of the elements, the host and any competing phases, each relaxed within its symmetry and searched for lower magnetic states in small cells. Those phases were picked from lists of known and predicted crystals by earlier calculations and learned potentials' estimates, so one may have been missed. Unmeasured cells that seem to be only the host with a little of the guest weren't counted.", "The potentials depend on a compound of which our lists have no measured structure. If it isn't really so stable, the defect would usually cost less."], "on HSE06": ["Our DFT code then relaxed the perfect cell and eleven of the defect's structures in HSE06, on the same lattice. The perfect cell's atoms moved by up to 0.06 Å, which gained 0.96 eV, and the defect's structures were given the same moves beforehand. The valence-band top and the gap of 5.13 eV are HSE06's by our DFT code for the crystal's own cell, whose atoms were relaxed likewise, but on a k-mesh and with its symmetry kept. That widened the gap by 0.10 eV.", "A charge of −4 isn't counted, since its last carriers may belong to the host, and stay near the defect only in so small a cell. But it may be a real state of the defect.", "At each structure's end our DFT code searched for a lower electronic state, with the net spin free. The atoms were held in that search, so it can miss a state that is lower only once they have moved. For the states that count it found none more than 0.03 eV lower.", "At a charge of +2 the defect was also relaxed from the structure and spin that it has in DD-RSH-CAM, which gave the state that counts, whose gain on relaxing is from there.", "With r²SCAN, VASP also relaxed the states that are stable or nearly so in a larger supercell, of 190 atoms whose images lie 13.7 Å apart, and corrected them likewise. That changed their energies by 0.00 eV at +2, 0.00 eV at +1, −0.02 eV at 0, +0.02 eV at −1, +0.05 eV at −2, +0.08 eV at −3 and +0.31 eV at −4. HSE06 wasn't run in that cell, and its energies at those charges are given the same changes. Any other charge takes the change of the nearest one that was repeated.", "As the Fermi level rises through the gap, the defect's charge seems to go from +2 to +1, then 0, then −1, then −2, then −3, then −4. (+2/+1) lies 1.17 eV above the valence-band top and 3.96 eV below the conduction-band bottom. (+1/0) lies 1.24 eV above the valence-band top and 3.89 eV below the conduction-band bottom. (0/−1) lies 1.38 eV above the valence-band top and 3.75 eV below the conduction-band bottom. (−1/−2) lies 2.79 eV above the valence-band top and 2.34 eV below the conduction-band bottom. (−2/−3) lies 3.35 eV above the valence-band top and 1.78 eV below the conduction-band bottom. (−3/−4) isn't settled, and came out 5.01 eV above the valence-band top and 0.12 eV below the conduction-band bottom.", "Counting from the valence-band top, the study from r²SCAN's energies, in HSE06's gap of 5.03 eV on r²SCAN's structure, has (+2/+1) at 1.14 eV; (+1/0) at 1.36 eV; (0/−1) at 1.51 eV; (−1/−2) at 3.34 eV; (−2/−3) at 3.61 eV.", "At a charge of +2, it has 6 O at 1.88 Å, where Nb had 6 O at 1.84 to 2.14 Å, and lies 0.3 Å off the site. At a charge of +1, with one unpaired electron and 58% of the atoms' spin on one Mn, it has 6 O at 1.80 to 2.01 Å, where Nb had 6 O at 1.84 to 2.14 Å. At a charge of 0, with two unpaired electrons and 72% of the atoms' spin on one Mn, it has 6 O at 1.80 to 2.05 Å, where Nb had 6 O at 1.84 to 2.14 Å. At a charge of −1, with three unpaired electrons and 93% of the atoms' spin on one Mn, it has 6 O at 1.84 to 2.03 Å, where Nb had 6 O at 1.84 to 2.14 Å.", "The defect's own relaxation in HSE06 gained 0.04 eV at +2, 0.74 eV at +1, 0.44 eV at 0, 0.05 eV at −1, 0.10 eV at −2, 0.22 eV at −3 and 0.23 eV at −4.", "At a charge of −2 the defect can capture a hole from the valence-band top, which frees 2.79 eV. The atoms then move, by 2.0 amu^½ Å in mass-weighted distance, and give 1.23 eV to phonons, so the emission peaks at 1.56 eV. Of that relaxation, 0.28 eV is the correction for the cell's size, mostly for the ions' polarisation beyond it. The motion and its forces are only those within the cell. By the forces that set off that motion, the phonons' mean energy is 75 meV, and so the Huang–Rhys factor is 16. That makes the band 0.72 eV wide at half its height in the cold, and 0.76 eV at 300 K. The two states' parabolas cross 0.49 eV up, which is the classical barrier to capture without light. Any error in HSE06's gap passes into these energies. Stiff modes rule the phonons' mean energy, so the Huang–Rhys factor is a lower bound. This isn't the light of a transition within Mn's own d or f shells, which wasn't calculated. This hybrid's light, as it's calculated here, wasn't checked against measurement.", "Where Mn has a partly filled d or f shell, its levels are less sure, since its starting structures and spins come from semilocal functionals, and a hybrid too can misplace such a shell. That near the conduction-band bottom, and at so high a charge, (−3/−4) may not lie in the gap at all, given the error of the correction for the cell's size.", "The charges +1 and 0 are stable by 0.07 eV at most, which is within this method's error, so they may not all be stable. In such a compound of Nb, HSE06's gap may be too wide as well as too narrow, and the levels' depths err with it.", "The search can miss holes that are trapped on separate anions, and the hybrid was given a further start for them only where its notes say so, on one choice of atoms. So a state with several holes may lie lower than any here, by some tenths of an eV or more, which would move or add levels on the valence band's side."], "on DD-RSH-CAM": ["Our DFT code then relaxed the perfect cell and eleven of the defect's structures in DD-RSH-CAM, on the same lattice. The perfect cell's atoms moved by up to 0.08 Å, which gained 1.75 eV, and the defect's structures were given the same moves beforehand. The valence-band top and the gap of 6.19 eV are DD-RSH-CAM's by our DFT code for the crystal's own cell, whose atoms were relaxed likewise, but on a k-mesh and with its symmetry kept. That widened the gap by 0.16 eV. DD-RSH-CAM's share of exact exchange falls from 100% at short range to 20% at long range, which is the inverse of the crystal's electronic permittivity, and is half way between at 0.3 Å. Where a band edge is made of d levels whose shell isn't full, DD-RSH-CAM's gap can be far too wide: by 1 to 3 eV in the monoxides from MnO to NiO (Liu et al., 2020, J. Phys.: Condens. Matter 32, 015502). In our tests it is 0.7 eV too wide in TiO₂, whose shell is empty, and in LiCoO₂, whose cobalt has no moment, it is 6.5 eV where HSE06 gives 4.2.", "A charge of −4 isn't counted, since its last carriers may belong to the host, and stay near the defect only in so small a cell. But it may be a real state of the defect.", "At each structure's end our DFT code searched for a lower electronic state, with the net spin free. The atoms were held in that search, so it can miss a state that is lower only once they have moved. At a charge of +2 the state that counts is that search's, with opposed moments and no net spin, and lies 5.55 eV below the state with no net spin from which the search began, which is part of its gain on relaxing.", "At a charge of +2 the defect was also relaxed from the structure and spin that it has in HSE06, which gave no clearly lower state that it holds tightly.", "With r²SCAN, VASP also relaxed the states that are stable or nearly so in a larger supercell, of 190 atoms whose images lie 13.7 Å apart, and corrected them likewise. That changed their energies by 0.00 eV at +2, 0.00 eV at +1, −0.02 eV at 0, +0.02 eV at −1, +0.05 eV at −2, +0.08 eV at −3 and +0.31 eV at −4. DD-RSH-CAM wasn't run in that cell, and its energies at those charges are given the same changes. Any other charge takes the change of the nearest one that was repeated.", "As the Fermi level rises through the gap, the defect's charge seems to go from +2 to +1, then 0, then −1, then −2, then −3, then −4. (+2/+1) lies 2.14 eV above the valence-band top and 4.05 eV below the conduction-band bottom. (+1/0) lies 2.22 eV above the valence-band top and 3.98 eV below the conduction-band bottom. (0/−1) lies 2.35 eV above the valence-band top and 3.84 eV below the conduction-band bottom. (−1/−2) lies 2.62 eV above the valence-band top and 3.57 eV below the conduction-band bottom. (−2/−3) lies 3.60 eV above the valence-band top and 2.60 eV below the conduction-band bottom. (−3/−4) isn't settled, and came out 5.77 eV above the valence-band top and 0.42 eV below the conduction-band bottom.", "Counting from the valence-band top, the study from r²SCAN's energies, in HSE06's gap of 5.0 eV, has (+2/+1) at 1.14 eV; (+1/0) at 1.36 eV; (0/−1) at 1.51 eV; (−1/−2) at 3.34 eV; (−2/−3) at 3.61 eV. That puts (+2/+1) 3.89 eV, (+1/0) 3.67 eV, (0/−1) 3.52 eV, (−1/−2) 1.69 eV and (−2/−3) 1.42 eV below HSE06's conduction-band bottom.", "At a charge of −1, with three unpaired electrons and 95% of the atoms' spin on one Mn, it has 6 O at 1.83 to 2.02 Å, where Nb had 6 O at 1.83 to 2.13 Å.", "The defect's own relaxation in DD-RSH-CAM gained 5.89 eV at +2, 1.89 eV at +1, 1.06 eV at 0, 0.09 eV at −1, 0.17 eV at −2, 0.42 eV at −3 and 0.44 eV at −4.", "At a charge of −1 the defect can capture an electron from the conduction-band bottom, which frees 3.57 eV. Of that relaxation, 0.47 eV is the correction for the cell's size, mostly for the ions' polarisation beyond it. The motion and its forces are only those within the cell. By the forces that set off that motion, the phonons' mean energy is 87 meV, and so the Huang–Rhys factor is 20. That makes the band 0.91 eV wide at half its height in the cold, and 0.94 eV at 300 K. The two states' parabolas cross 0.51 eV up, which is the classical barrier to capture without light. Any error in DD-RSH-CAM's gap passes into these energies. Stiff modes rule the phonons' mean energy, so the Huang–Rhys factor is a lower bound. This isn't the light of a transition within Mn's own d or f shells, which wasn't calculated. This hybrid's light, as it's calculated here, wasn't checked against measurement.", "Where Mn has a partly filled d or f shell, its levels are less sure, since its starting structures and spins come from semilocal functionals, and a hybrid too can misplace such a shell.", "The charges +1 and 0 are stable by 0.06 eV at most, which is within this method's error, so they may not all be stable.", "The search can miss holes that are trapped on separate anions, and the hybrid was given a further start for them only where its notes say so, on one choice of atoms. So a state with several holes may lie lower than any here, by some tenths of an eV or more, which would move or add levels on the valence band's side."]}, "run_times": ["HSE06 single point, with a search for lower states, in our DFT code, 2 runs (80 atoms): 338 to 359 s each on 8 vCPUs (AMD EPYC).", "HSE06 relaxation, with a search for lower states, in our DFT code, 12 runs (80 atoms): 281 to 3,764 s each on 8 vCPUs (AMD EPYC, Intel Xeon).", "HSE06 band edges of the host in our DFT code (10 atoms): 14 s on 16 vCPUs (AMD EPYC).", "HSE06 relaxation of the host's own cell in our DFT code (10 atoms): 31 s on 8 vCPUs (AMD EPYC).", "HSE06 band edges of the host in our DFT code (10 atoms): 104 s on 8 vCPUs (Intel Xeon).", "DD-RSH-CAM single point, with a search for lower states, in our DFT code, 2 runs (80 atoms): 384 to 1,523 s each on 8 vCPUs (AMD EPYC).", "DD-RSH-CAM relaxation, with a search for lower states, in our DFT code, 13 runs (80 atoms): 386 to 9,182 s each on 8 vCPUs (AMD EPYC, Intel Xeon).", "DD-RSH-CAM band edges of the host in our DFT code (10 atoms): 30 s on 16 vCPUs (AMD EPYC).", "DD-RSH-CAM relaxation of the host's own cell in our DFT code (10 atoms): 57 s on 8 vCPUs (AMD EPYC).", "DD-RSH-CAM band edges of the host in our DFT code (10 atoms): 84 s on 8 vCPUs (Intel Xeon).", "HSE06 single point of a reference in our DFT code, 2 runs (1 to 29 atoms): 20 to 1,838 s each on 8 vCPUs (AMD EPYC).", "r²SCAN single point, with a search for lower states, in our DFT code, 7 runs (80 atoms): 29 to 324 s each on 8 vCPUs (AMD EPYC, Intel Xeon).", "r²SCAN single point of a reference in our DFT code, 2 runs (1 to 29 atoms): 5 to 104 s each on 8 vCPUs (AMD EPYC).", "G₀W₀ of the host in our DFT code (10 atoms): 11 s on 16 vCPUs (AMD EPYC).", "G₀W₀ of a doped supercell in our DFT code (80 atoms): 92 s on 16 vCPUs (Intel Xeon)."]}